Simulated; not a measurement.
{"film": "amorphous WO₃", "guest": "Cu", "charge": "+2", "method": "Plane-wave PAW DFT in our DFT code, at Γ, in fixed periodic cells with one added atom of the guest. Many starts were proposed by a learned potential, and r²SCAN found every structure here, with a cutoff of 330 eV, coarse grids and a held total spin. Energies are single points at those structures, with a free spin and the program's search for lower electronic states, in r²SCAN, r²SCAN+rVV10 and PBEsol at 570 eV, and in HSE06 and DD-PBE0 at 510 eV. (The cutoffs are smooth, and the program's warnings quote their upper ends, 10% higher.) Another method may prefer another site, spin or path than r²SCAN's. DD-PBE0 is PBE0 with 1/ε∞ of exact exchange, here 0.29. A full shell with a wide gap was tested for a magnetic state only in r²SCAN. There is no spin–orbit coupling, and no thermal or zero-point term. A cell's highest filled and lowest empty Kohn–Sham levels are given where they lie at the guest, shifted for its images, which can put them outside the gap.", "cells": "The film is modelled by 6 periodic cells, with no surface, which were chosen from 7 for a low energy and a wide gap. First the learned potential PET-MAD-S 1.6 quenched them from the melt at a median rate of about 70 K/ps, with springs to keep hot anions from pairing. r²SCAN, in an earlier build of our DFT code, then aged each by keeping whichever of over 100 local disturbances lowered it, and r²SCAN+rVV10 relaxed it to zero stress. The cells that are wide enough to use are open ones, with large voids and many terminal O. This record uses 2 of them.", "check_against_measurements": "This film and charge haven't been checked. In the method's main check, which it missed, singly charged ions' barriers in SiO₂ and As₂Se₃ were about a quarter too low. Six looser comparisons were from 56% too low to 31% too high, and four disputed or doubtful measurements were missed by factors of 2 to 9.", "known_errors": "Cells' barriers scatter by a median 21% of their mean. A missed chain leaves a barrier too high, and a missed site too low. Searched twice as hard from another seed, 11 barriers under 2.8 eV moved by a mean of 7% (37% at worst). Higher ones are usually too high: 11 moved by a mean of 12% (39% at worst), mostly downwards. The RPA, at r²SCAN's structures, differed from 113 full shells' barriers by a mean of 4%, and VASP's r²SCAN from 14 barriers by 1%. In cells four times as large, 9 barriers at charge +1 moved by a mean of 1.4%, and 3 other saddles weren't found again. Real films have rarer and deeper traps, and other defects, than a few small cells do.", "film_alone": {"atoms_in_a_cell": {"O": 81, "W": 27}, "density_g_per_cm3": 5.0, "gap_at_Γ_eV": {"r²SCAN": 2.71, "r²SCAN+rVV10": 2.71, "PBEsol": 2.35, "HSE06": 3.7, "DD-PBE0": 4.81}}, "definitions": "A cell's barrier is the highest top on the lowest chain of hops found that takes the guest from its lowest site to a site at least 10 Å away, and counts from the lowest site. The search, in r²SCAN, pulled the guest from the low sites in many directions, ran elastic bands between some of them, converged the saddles that mattered, and relaxed to both sides of each. The other methods were run only at the first site and r²SCAN's one or two highest tops, so they can miss their own highest. It's that atom's own barrier, with no field and no other defect. The charge is the whole cell's, and the barrier has no correction for its images. The film's strain energy is that of its atoms as they stand, with the guest taken away, over the untouched film. Its lasting change compares the last site with the first, each emptied and relaxed. Two of the film's atoms count as bonded up to 0.33 Å over their covalent radii's sum, unless both are Si, Ge, B or P and they share two or more N, O or C neighbours. A bond is listed as broken or made only if their distance also changes by over 0.5 Å, and a metal's contacts with metals, Si or Ge aren't listed.", "this_charge's_mean_energy_over_the_stablest_at_mid-gap_eV": {"r²SCAN": 0.0, "HSE06": 0.0}, "methods_spread_percent_of_r²SCAN's": 28, "methods_agree_on_the_cells'_order": true, "by_cell": {"cell 1": {"search": "6 paths that a learned potential proposed, 382 pulls and 14 bands met 267 sites and 46 converged saddles, in 23,474 force calls, of which the last 4,612 gained little or nothing.", "r²SCAN": {"lowest_site": {"film's_bonds_changed": {"broken": {"W–O": 7}, "made": {"W–O": 7}}, "neighbours_Å": "O 1.89, O 1.90, O 1.91, O 1.92", "guest's_Bader_charge_e": 1.36, "cell's_moment_μB": 1.0, "guest's_Hirshfeld_moment_μB": 0.71, "highest_filled_level": {"over_the_film's_valence_edge_eV": -0.42, "share_on_the_guest": 0.41}, "lowest_empty_level": {"over_the_film's_valence_edge_eV": 1.48, "share_on_the_guest": 0.65}, "film's_strain_energy_eV": 1.36, "atoms_within_3.6_Å_of_the_guest_xyz": "O -0.87 1.35 -1.00; O 1.47 -0.17 -1.18; O -1.61 -0.76 0.68; O 0.94 -0.27 1.66; W 2.48 -0.97 2.07; O 3.13 -1.32 0.42; W -3.36 -0.56 0.56; W 3.22 -0.25 -1.46; O 2.20 2.82 0.24"}, "highest_top": {"distance_from_the_lowest_site_Å": 9.5, "film's_bonds_changed_since_then": {"broken": {"W–O": 7}, "made": {"W–O": 10}}, "neighbours_Å": "O 1.86, O 1.88, O 2.05, O 2.31", "guest's_Bader_charge_e": 1.33, "cell's_moment_μB": 1.0, "guest's_Hirshfeld_moment_μB": 0.71, "lowest_empty_level": {"over_the_film's_valence_edge_eV": 0.73, "share_on_the_guest": 0.67}, "film's_strain_energy_eV": 2.19, "atoms_within_3.6_Å_of_the_guest_xyz": "O -0.24 0.48 -1.78; O 1.01 0.46 1.51; O -1.95 0.49 0.39; O 1.78 -1.16 -0.89; O 0.20 3.07 0.27; W 1.56 2.47 1.21; O 2.66 1.83 -0.16; W -0.25 1.86 -2.84"}, "hops": [{"top_eV": 1.5, "neighbours_at_the_top_Å": "O 1.85, O 1.86, O 2.00, O 2.18", "next_site_eV": 0.87, "neighbours_there_Å": "O 1.86, O 1.89, O 1.92, O 2.00", "guest_moves_Å": 3.1, "film's_largest_move_Å": 3.2, "lesser_sites_passed": 7}, {"top_eV": 1.79, "neighbours_at_the_top_Å": "O 1.85, O 1.90, O 2.05, O 2.46", "next_site_eV": 0.31, "neighbours_there_Å": "O 1.89, O 1.91, O 1.97, O 2.02", "guest_moves_Å": 2.8, "film's_largest_move_Å": 1.0}, {"top_eV": 1.97, "neighbours_at_the_top_Å": "O 1.94, O 1.96, O 2.01, O 2.24", "next_site_eV": 0.85, "neighbours_there_Å": "O 1.89, O 1.89, O 1.95, O 1.97", "guest_moves_Å": 1.5, "film's_largest_move_Å": 1.6, "lesser_sites_passed": 4}, {"top_eV": 1.86, "neighbours_at_the_top_Å": "O 1.88, O 1.91, O 2.02, O 2.33", "next_site_eV": 1.22, "neighbours_there_Å": "O 1.87, O 1.94, O 1.97, O 2.06", "guest_moves_Å": 2.7, "film's_largest_move_Å": 1.2, "lesser_sites_passed": 1}, {"top_eV": 2.14, "neighbours_at_the_top_Å": "O 1.77, O 1.78", "next_site_eV": 1.03, "neighbours_there_Å": "O 1.84, O 1.85, O 1.90", "guest_moves_Å": 3.1, "film's_largest_move_Å": 0.8}, {"neighbours_at_the_top_Å": "O 1.86, O 1.88, O 2.05, O 2.31", "next_site_eV": 1.66, "neighbours_there_Å": "O 1.89, O 1.91, O 2.00, O 2.10", "guest_moves_Å": 7.8, "film's_largest_move_Å": 0.5, "lesser_sites_passed": 6}], "film's_bonds_changed_at_the_end": {"broken": {"W–O": 7}, "made": {"W–O": 9}}, "lasting_change_in_the_film_eV": 0.38}}, "cell 2": {"search": "611 pulls and 16 bands met 283 sites and 67 converged saddles, in 29,887 force calls, of which the last 1,831 gained little or nothing.", "r²SCAN": {"lowest_site": {"film's_bonds_changed": {"broken": {"W–O": 10}, "made": {"W–O": 9}}, "neighbours_Å": "O 1.83, O 1.87, O 1.92, O 2.03", "guest's_Bader_charge_e": 1.37, "cell's_moment_μB": 1.0, "guest's_Hirshfeld_moment_μB": 0.73, "highest_filled_level": {"over_the_film's_valence_edge_eV": -0.32, "share_on_the_guest": 0.6}, "lowest_empty_level": {"over_the_film's_valence_edge_eV": 1.0, "share_on_the_guest": 0.67}, "film's_strain_energy_eV": 0.03, "atoms_within_3.6_Å_of_the_guest_xyz": "O -0.61 -1.58 -0.70; O 1.19 0.86 1.16; O 0.38 0.94 -1.62; O -1.60 0.83 0.94; O -0.21 -0.96 2.90; W 1.10 0.63 2.90; W -0.59 1.94 -2.70; O -2.18 1.86 -1.91; W -0.60 -2.83 -1.95"}, "highest_top": {"distance_from_the_lowest_site_Å": 10.4, "film's_bonds_changed_since_then": {"broken": {"W–O": 4}, "made": {"W–O": 4}}, "neighbours_Å": "O 1.84, O 1.88, O 2.00", "guest's_Bader_charge_e": 1.23, "cell's_moment_μB": 1.0, "guest's_Hirshfeld_moment_μB": 0.63, "lowest_empty_level": {"over_the_film's_valence_edge_eV": 0.69, "share_on_the_guest": 0.61}, "film's_strain_energy_eV": 1.07, "atoms_within_3.6_Å_of_the_guest_xyz": "O 1.26 1.34 0.04; O -0.82 -1.57 0.63; O -1.23 -0.24 -1.55; W -1.95 -1.68 -0.84; O -0.81 0.55 2.65; O 1.61 -0.84 2.92; W 1.95 2.80 0.75; O -3.07 0.89 1.49"}, "hops": [{"top_eV": 1.02, "neighbours_at_the_top_Å": "O 1.80, O 1.82, O 2.09, O 2.39", "next_site_eV": 0.11, "neighbours_there_Å": "O 1.80, O 1.84, O 1.86", "guest_moves_Å": 2.6, "film's_largest_move_Å": 0.6}, {"top_eV": 1.35, "neighbours_at_the_top_Å": "O 1.83, O 1.85, O 1.86, O 2.46", "next_site_eV": 1.0, "neighbours_there_Å": "O 1.92, O 1.95, O 2.00, O 2.06", "guest_moves_Å": 4.2, "film's_largest_move_Å": 1.0, "lesser_sites_passed": 4}, {"top_eV": 1.33, "neighbours_at_the_top_Å": "O 1.84, O 1.92, O 1.94, O 2.31", "next_site_eV": 0.74, "neighbours_there_Å": "O 1.86, O 1.93, O 1.96, O 2.01", "guest_moves_Å": 2.1, "film's_largest_move_Å": 1.2, "lesser_sites_passed": 3}, {"top_eV": 1.31, "neighbours_at_the_top_Å": "O 1.87, O 1.97, O 2.06, O 2.08, O 2.45", "next_site_eV": 0.92, "neighbours_there_Å": "O 1.82, O 1.88, O 1.89", "guest_moves_Å": 2.2, "film's_largest_move_Å": 1.3}, {"top_eV": 1.49, "neighbours_at_the_top_Å": "O 1.86, O 1.88, O 1.96, O 2.56", "next_site_eV": 0.68, "neighbours_there_Å": "O 1.85, O 1.85, O 1.93, O 2.08", "guest_moves_Å": 1.0, "film's_largest_move_Å": 2.1, "lesser_sites_passed": 1}, {"top_eV": 1.54, "neighbours_at_the_top_Å": "O 1.84, O 1.88, O 2.00", "next_site_eV": 0.8, "neighbours_there_Å": "O 1.93, O 1.97, O 1.97, O 2.06", "guest_moves_Å": 2.9, "film's_largest_move_Å": 1.6, "lesser_sites_passed": 3}], "film's_bonds_changed_at_the_end": {"broken": {"W–O": 4}, "made": {"W–O": 3}}, "lasting_change_in_the_film_eV": 0.27}}}, "doubts": ["Some of these results are doubtful; see the notes after them."], "notes_on_the_results": {"doubts": ["The search in cell 2 was still finding lower chains or sites near its end."]}, "run_times": ["further relaxations at one charge, in r²SCAN at the searches' cutoff, in our DFT code, 2 runs (109 atoms): 240 to 265 s each on one H200.", "a stretch of the search for hops, in r²SCAN at the searches' cutoff, in our DFT code, 4 runs (109 atoms): 162 to 4,238 s each on one H200.", "searches for saddles and their ends with a learned potential, and not DFT, 2 runs (109 atoms): 658 to 731 s each on one shared H100.", "saddles from proposed paths, in r²SCAN at the searches' cutoff, in our DFT code (109 atoms): 251 s on one H200.", "bands that could complete a lower chain, in r²SCAN at the searches' cutoff, in our DFT code, 4 runs (109 atoms): 44 to 125 s each on one H100.", "a stretch of the search for hops, in r²SCAN at the searches' cutoff, in our DFT code, 3 runs (109 atoms): 1,330 to 1,682 s each on one H100.", "single points in r²SCAN, with the search for lower states, in our DFT code, 8 runs (108 to 109 atoms): 120 to 1,129 s each on 8 vCPUs (AMD EPYC 9755, Intel Xeon 6975P-C).", "single points in r²SCAN, then r²SCAN+rVV10, then PBEsol, with the search for lower states, in our DFT code, 6 runs (109 atoms): 295 to 441 s each on 8 vCPUs (AMD EPYC 9755, Intel Xeon 6975P-C).", "single points in HSE06, then DD-PBE0, with the search for lower states, in our DFT code, 6 runs (109 atoms): 36 to 55 s each on one H100.", "relaxations of the film with the guest taken out, in r²SCAN at the searches' cutoff, in our DFT code, 2 runs (108 atoms): 433 to 706 s each on 4 vCPUs (AMD EPYC 9755)."]}